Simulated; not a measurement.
{"formula": "Mg3MnS4", "space_group": "P-43m", "property": "magnetic ordering temperature, exchange couplings and magnons", "method": {"name": "r²SCAN fit to collinear orders' energies, with a classical Monte Carlo", "program": "The DFT code and UppASD 6.0.2", "known_error": "On insulators in our tests, it came within a quarter of the measured ordering temperature for 8 of 17, and was mostly too high."}, "notes": ["The couplings are from the energies of collinear orders, with the relaxed crystal held. 10 runs were made, in cells of up to 32 atoms. The k-meshes have 12 to 32 points.", "The magnons are from linear spin-wave theory without anisotropy.", "The Curie–Weiss temperature is much rougher than an ordering temperature, and can have the wrong sign where couplings compete.", "A coupling's neighbours are the number of such pairs that an atom of its first site has, on average.", "With the same couplings, quantum spins S would have mean-field and Curie–Weiss temperatures (S + 1)/S times as large as these classical ones.", "For Cr, Mn, Fe and Ni, r²SCAN's couplings are about 1.2 to 2.2 times too strong (judging by Alaei et al., arXiv:2504.15764). Classical spins order too low, which partly hides that in the temperature.", "The remaining notes are on the crystal's structure and ground state.", "r²SCAN can choose the wrong magnetic order, or give one to a crystal that really has none."], "caution": "Some of these results are doubtful; see the notes after them.", "values": {"neel_temperature_K": 5.4, "mean_field_temperature_K": 9.4, "curie_weiss_temperature_K": -28, "model_keeps_the_order": true, "magnon_bandwidth_meV": 1.5, "fastest_magnon_speed_km_per_s": 1.2, "slowest_magnon_speed_km_per_s": 0.65, "mean_spins_with_what_they_induce_μB": {"Mn": 5.0}, "chief_couplings": [{"pair": "Mn–Mn", "distance_Å": 5.64, "neighbours": 6, "spins": "67% opposed", "J_meV": -0.38}, {"pair": "Mn–Mn", "distance_Å": 7.98, "neighbours": 12, "spins": "67% opposed", "J_meV": -0.42}]}, "structure": {"cell": {"a": 5.645}, "sites": [["Mg", "3c", 0, 0.5, 0.5], ["Mn", "1a", 0, 0, 0], ["S", "4e", 0.2484, 0.2484, 0.2484]], "relaxed_in": "r²SCAN", "starting_structure": "a calculated one, made by putting other elements into a structure from the Materials Project or the Crystallography Open Database and relaxing it with the learned potential PET-OMat"}, "ground_state": {"method": "r²SCAN", "program": "dft", "energy_above_hull_meV_per_atom": 34, "magnetic_order": "antiferromagnetic"}, "notes_on_the_results": {"notes": ["They are fitted to E = −Σ J e·e over pairs of unit vectors, so a positive J favours parallel spins. There are 2 couplings, out to 8.0 Å, which take in those of longer bonds. The fit misses the energies by 0.02 meV per spin, where those energies span 4.9 meV per spin.", "All of one atom's couplings add up to: Mn +2.42 meV. In such a sum each counts as positive where it favours this order. In the model, parallel spins lie 4.8 meV per spin above this order, with the structure held.", "In the model this order is stable against every small turn, so no spiral, canting or other order lies lower.", "Couplings that oppose this order cancel 50% of those that favour it. The Monte Carlo's figure is sensitive to errors in that share.", "The remaining notes are on the crystal's structure and ground state.", "Another structure of this formula, one from Alexandria in space group P2/c, lies 15 meV per atom below the crystal.", "Without a U, the gap in r²SCAN of a compound with moments on an open d shell can be several times too narrow."]}, "run_times": {"this_property": ["r²SCAN single point, 10 runs (spin-polarised): from 9 s (16 atoms, 3×3×3 k-mesh) to 32 s (32 atoms, 12 k-points) on 4 vCPUs (AMD EPYC), summing to 3.1 min.", "UppASD, classical Heisenberg Monte Carlo temperature scan with the model's ground state and spin waves (2 spins and 18 couplings per cell, supercells of some thousands of spins): 24 s on 16 vCPUs (AMD EPYC).", "Together these used 19 vCPU-minutes."]}}